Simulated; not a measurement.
{"formula": "MnRh2Ir", "space_group": "I4/mmm", "property": "magnetic ground state among collinear orders", "method": {"name": "r²SCAN", "program": "our DFT code", "known_error": "On metals of V to Ni other than oxides and halides in our tests, it told rightly whether a magnet has a net moment or is an antiferromagnet in 82 of 96, made strong magnets' net moments 14% too large on average, and gave moments to 13 of 22 that have no magnetic order. Its competing phases and elements may have used any of our builds. Put on one zero, their energies agreed within 0.13 meV per atom in nine of ten, but about one magnetic run in fifty ended in another state."}, "notes": ["The moments are spins alone, and a site's is that within a sphere whose radius is about 0.4 of its atom's shortest bond.", "The values with spin–orbit coupling rest on a further run, with no atom moved and the spins started along c. All the others leave it out.", "Plain r²SCAN's moments in the antiferromagnetic metals that we tested were about right where the measured ones are large, but 1 to 2 μB too high where those are about 2 μB or less. Plain r²SCAN also gives moments, small or large, to many metals that have no magnetic order."], "caution": "Some of these results are doubtful; see the notes after them.", "values": {"magnetic_order": "antiferromagnetic", "kind_of_order_is_decided_in_this_method": true, "net_moment_μB_per_formula_unit": 0.0, "site_moments_μB": {"Mn": [3.73, -3.73], "Ir": [0.05, -0.05]}, "with_spin_orbit": {"sizes_of_spin_moments_μB": {"Mn": 3.73}}, "without_it_on_the_same_k_points": {"sizes_of_spin_moments_μB": {"Mn": 3.74}}, "list_of_orders": [{"order": "the ground state's order (spins opposed in none of the Mn–Mn pairs at 3.82 Å and all at 4.67 Å)", "energy_meV_per_magnetic_atom": -172}, {"order": "spins opposed in all of the Mn–Mn pairs at 3.82 Å and half at 4.67 Å", "energy_meV_per_magnetic_atom": -138}, {"order": "spins opposed in half of the Mn–Mn pairs at 3.82 Å and 3/4 at 4.67 Å", "energy_meV_per_magnetic_atom": -126}, {"order": "spins opposed in half of the Mn–Mn pairs at 3.82 Å and half at 4.67 Å", "energy_meV_per_magnetic_atom": -113}, {"order": "parallel spins", "energy_meV_per_magnetic_atom": 0}]}, "structure": {"cell": {"a": 3.798, "c": 7.654}, "sites": [["Mn", "2a", 0, 0, 0], ["Rh", "4d", 0, 0.5, 0.25], ["Ir", "2b", 0, 0, 0.5]], "relaxed_in": "r²SCAN", "starting_structure": "a calculated one from the Alexandria database"}, "ground_state": {"method": "r²SCAN", "program": "our DFT code", "energy_above_hull_meV_per_atom": 2}, "repeats": [{"of": "relaxation and ground state", "report": ["VASP relaxed MnRh₂Ir again in r²SCAN, from our DFT code's structure but with its own starting spins, with VASP's own PAW files and energies of the elements. Our DFT code's values are in brackets.", "It has space group I4/mmm, with a = 3.803 Å (3.798 Å), c = 7.646 Å (7.654 Å).", "Formation energy: −0.242 eV per atom (−0.243).", "Volume: 13.82 Å³ per atom (13.80).", "Gap: 0.00 eV (0.00).", "Net moment: 0.00 μB per formula unit (0.00).", "Largest site moment: 3.74 μB (3.73).", "Magnetism: antiferromagnetic, with no net moment. Spins are parallel out to 3.80 Å, and opposed in all of the Mn–Mn pairs at 4.67 Å and in none at 5.38 Å. The spins form alternating (001) layers, 3.8 Å apart. The moments within atomic spheres, whose radii are about 0.4 of each atom's shortest bond and so grow with it, are Mn ±3.74, Ir ±0.04 μB.", "This is the lowest state found from five collinear starts. On the structure relaxed from parallel spins, rougher runs with fewer k-points give the states these energies in meV per Mn, by the share of Mn–Mn pairs that are opposed: this order (none at 3.82 Å and all at 4.67 Å), −173; all at 3.82 Å and half at 4.67 Å, −143; half at 3.82 Å and 3/4 at 4.67 Å, −127; half at 3.82 Å and half at 4.67 Å, −115; parallel, 0. With each relaxed and with the full k-points, this state lies 171 meV per Mn below parallel spins."], "run_times": {"this_calculation": ["VASP, r²SCAN single point, 6 runs (spin-polarised, light settings): from 45 s (4 atoms, 75 k-points) to 12 min (8 atoms, 300 k-points) on 4 vCPUs (AMD EPYC), summing to 33 min.", "VASP, r²SCAN single point, 3 runs (spin-polarised): from 3.2 min (8 atoms, 432 k-points) to 27 min (16 atoms, 256 k-points, light settings) on 16 vCPUs (AMD EPYC), summing to 35 min.", "The learned potential PET-OMat, finite-difference Hessian to precondition DFT's relaxation, 3 runs: from 9 s to 12 s (both of those: 4 atoms) on 4 vCPUs, summing to 31 s.", "VASP, r²SCAN relaxation, 3 runs (spin-polarised): from 3.2 min (4 atoms, 400 k-points, 3 steps) to 7.5 min (8 atoms, 192 k-points, 3 steps) on 16 vCPUs (AMD EPYC), summing to 18 min.", "VASP, r²SCAN single point with band energies (8 atoms, 432 k-points, bands at 121 k-points, spin-polarised): 8.2 min on 16 vCPUs (AMD EPYC).", "Together these used 19 vCPU-hours."]}}], "notes_on_the_results": {"notes": ["By their coarse meshes of k-points, the list's energies can be several meV off.", "Spins are parallel out to 3.80 Å, and opposed in all of the Mn–Mn pairs at 4.68 Å and in none at 5.37 Å. The spins form alternating (001) layers, 3.8 Å apart.", "This is the lowest state found from five collinear starts. The list's distances and energies, per Mn, are from rougher runs with fewer k-points, on the structure relaxed from parallel spins. With the two compared states relaxed and with the full k-points, this state lies 175 meV per Mn below parallel spins."]}}